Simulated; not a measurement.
{"formula": "Th4GeAsTe2", "space_group": "P2/m", "property": "relaxed structure and formation energy", "method": {"name": "r²SCAN+rVV10", "program": "our DFT code"}, "notes": ["A learned potential took the relaxation's first steps, and DFT finished it. No distortion of lower symmetry was looked for, except any that an order of spins or orbitals brings, so the crystal may be unstable against one.", "The values with spin–orbit coupling rest on a further run, with no atom moved. All the others leave it out. In our tests on ThN and ThTe, the coupling raised the formation energy by 0.01 eV per atom in our DFT code, but by 0.06 and 0.03 in VASP.", "The hull is built from a list of measured and predicted phases of these elements, in the same method. Most of those were relaxed by a learned potential and then loosely by DFT, which in a few left the potential's cell as it was.", "In our tests the cohesive energies of Th to Cm missed by up to 1 eV per atom.", "The states at the Fermi level are averaged over about 0.1 eV.", "A label such as Th1 counts that element's sites, in the structure's order.", "Our list of phases has no other structure of this formula, so none was compared.", "Thorium has no stable isotope, so this crystal is radioactive."], "structure": {"cell": {"a": 7.478, "b": 4.323, "c": 7.72, "beta": 108.88}, "sites": [["Th", "2m", 0.2609, 0, 0.7843], ["Th", "2n", 0.2381, 0.5, 0.2153], ["Ge", "1a", 0, 0, 0], ["As", "1e", 0.5, 0.5, 0], ["Te", "1f", 0, 0.5, 0.5], ["Te", "1g", 0.5, 0, 0.5]], "relaxed_in": "r²SCAN+rVV10", "before_relaxation": {"source": "a calculated one from the Alexandria database", "space_group": "P2/m", "cell": {"a": 7.498, "b": 4.338, "c": 7.745, "beta": 108.93}, "sites": [["Th", "2m", 0.2611, 0, 0.7825], ["Th", "2n", 0.2396, 0.5, 0.2175], ["Ge", "1a", 0, 0, 0], ["As", "1e", 0.5, 0.5, 0], ["Te", "1f", 0, 0.5, 0.5], ["Te", "1g", 0.5, 0, 0.5]]}}, "values": {"formation_energy_eV_per_atom": -1.31, "energy_above_hull_meV_per_atom": 0, "cohesive_energy_eV_per_atom": 6.0, "band_gap_eV": 0.0, "states_at_fermi_level_per_eV_per_atom": 0.7, "unenhanced_sommerfeld_coefficient_mJ_per_K2_per_mol_of_atoms": 1.64, "density_g_per_cm3": 9.36, "volume_Å3_per_atom": 29.52, "magnetic_order": "none", "formation_energy_with_spin_orbit_eV_per_atom": -1.304, "band_gap_with_spin_orbit_eV": 0.0, "states_at_fermi_level_with_spin_orbit_per_eV_per_atom": 0.68, "dimensions_of_bonding": 3, "is_polar": false, "nearest_neighbours_Å": {"Th–As": 2.95, "Th–Ge": 2.95, "Th–Te": 3.24}, "neighbours": {"Th1": "1 Ge at 2.95 Å, 2 As at 2.95 Å, 3 Te (2 at 3.24 and 1 at 3.25 Å) and 3 Th at 4.02 Å", "Th2": "2 Ge at 2.95 Å, 1 As at 2.95 Å, 3 Te at 3.25 Å and 3 Th (1 at 4.01 and 2 at 4.02 Å)", "Ge": "6 Th at 2.95 Å [octahedron, angles 86 to 94°]", "As": "6 Th at 2.95 Å", "Te1": "6 Th (4 at 3.24 and 2 at 3.25 Å)", "Te2": "6 Th at 3.25 Å"}, "lowest_mixture_of_other_formulas": [{"formula": "Th2GeTe", "space_group": "R-3m", "share_of_atoms": 0.5, "formation_energy_eV_per_atom": -1.175, "structure_is_from": "Alexandria"}, {"formula": "ThAs", "space_group": "Fm-3m", "share_of_atoms": 0.25, "formation_energy_eV_per_atom": -1.603, "structure_is_from": "the Materials Project"}, {"formula": "ThTe", "space_group": "Pm-3m", "share_of_atoms": 0.25, "formation_energy_eV_per_atom": -1.277, "structure_is_from": "the Materials Project"}], "energy_above_that_mixture_meV_per_atom": -2}, "notes_on_the_results": {"notes": ["Through its 2 As and 3 Te, Th1 shares edges with 8 Th, and corners with 9 Th (Th–As/Te–Th 83 to 180°). Through its 1 As and 3 Te, Th2 shares edges with 5 Th, and corners with 10 Th (Th–As/Te–Th 83 to 180°). That count leaves out Ge.", "The formation energy is relative to fcc Th, diamond Ge, grey As and trigonal Te.", "No lower state came from starting with parallel or opposed spins."], "on_the_method": {"known_error": "On compounds with a large volume per atom in our tests, it missed measured formation enthalpies by 0.06 eV per atom and volumes by 1.7% on average. Its competing phases and elements may have used any of our builds. Put on one zero, their energies agreed within 0.13 meV per atom in nine of ten, but about one magnetic run in fifty ended in another state."}}, "run_times": {"relaxation_and_ground_state": ["The learned potential PET-MAD, first guess at the structure, which DFT may not use (8 atoms): 10 s on 4 vCPUs (AMD EPYC).", "Our DFT code, r²SCAN+rVV10 single point, 3 runs (8 atoms): from 18 s (140 k-points, light settings) to 38 s (48 k-points, spin-polarised) on 4 vCPUs (Intel Xeon), summing to 74 s.", "Our DFT code, r²SCAN+rVV10 single point, 9 runs: from 12 s to 27 s (both of those: 8 atoms, 140 k-points, spin-polarised, light settings) on 16 vCPUs, summing to 2.7 min.", "Our DFT code, r²SCAN+rVV10 relaxation (8 atoms, 144 k-points, 5 steps): 11 s on 16 vCPUs (Intel Xeon).", "Our DFT code, r²SCAN+rVV10 single point with band energies (8 atoms, 200 k-points, bands at 281 k-points): 31 s on 16 vCPUs (Intel Xeon).", "Our DFT code, r²SCAN+rVV10 single point with density of states (8 atoms, 80 k-points, 640-point k-mesh for the density of states): 12 s on 16 vCPUs (Intel Xeon).", "Our DFT code, r²SCAN+rVV10+SOC single point with density of states (8 atoms, 80 k-points, 640-point k-mesh for the density of states): 56 s on 16 vCPUs (Intel Xeon).", "Together these used 78 vCPU-minutes."]}}